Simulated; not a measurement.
{"series": "On β-ZrF₄(100), HL hands one L to one Zr atom, and leaves with one of the surface's halogen atoms", "what_changes": "the ligand L", "about": "These values are gathered from the members' own records, and the series may have further members that aren't given here. A pair of members is compared in the methods that have both. The methods disagree on it if two put it in opposite orders, each by more than any stated margin, and it's otherwise too close to tell if one is within that margin. Signs are counted likewise. A percentage is null where the mean size is within the margin. Agreement between methods doesn't show that they're right.", "quantities": [{"quantity": "the barrier from the lowest earlier minimum on the surface to the saddle, in eV", "methods_and_checks": ["A model of a step in thermal atomic layer etching. Materials and reagents are varied systematically, so this pair needn't be a known or workable etch. A star marks what is bound to the surface. Each gas is the one written molecule, though some would condense or form dimers, as those of Al and Ga do strongly. Plane-wave PAW DFT on slabs in the DFT code, with no zero-point terms. A learned potential proposed the structures, r²SCAN+rVV10 converged them, and any other method is a single point on those. This sort missed our check against the temperatures at which chlorosilanes begin to exchange Cl for F on fluoride powders, which tests only an order. Over 14 cases, the path's highest point over the free reagent in r²SCAN+rVV10 put 16 of 22 like pairs (73%) in the measured order, where the mark was 75% and chance gives 50%. No other reagent or sort of surface was tested. Si(CH₃)₄, which doesn't react, lay above SiCl₄ on 5 of the 5 fluorides that have both values, where the mark was 5 of 6. No single step's measured barrier was found. RPBE has no dispersion term, so can put a state that dispersion binds, as it does a large adsorbed molecule, far too high. The methods' agreement is therefore also counted without it. A search with twice the effort and another seed led DFT to a highest saddle or a product over 0.1 eV lower in 8 of 28 repeated cases (by up to 1.19 eV), and to another sort of outcome in 3. On bare oxides alone, it found a lower one in 4 of 7. "], "members": [{"member": "Br", "note": "F* + HBr → Br* + HF. H goes to a terminal F of the same Zr atom. Another pose relaxed to a reacted state, so there may be an easier way. In r²SCAN+rVV10 this path's own products lie 0.3 eV above the saddle. Its own record lists a doubt.", "r²SCAN+rVV10": 0.58, "HSE06-D3(BJ)": 0.61, "rev-vdW-DF2": 0.53, "RPBE": 0.31, "ωB97M-V": 0.69}, {"member": "CH₃COO", "note": "F* + CH₃COOH → CH₃COO* + HF. H goes to a terminal F that isn't bonded to that Zr atom. In r²SCAN+rVV10 this path's own products lie 0.8 eV above the saddle. Its own record lists a doubt.", "r²SCAN+rVV10": 1.1, "HSE06-D3(BJ)": 1.29, "rev-vdW-DF2": 1.22, "RPBE": 1.64, "ωB97M-V": 1.11}, {"member": "Cl", "note": "F* + HCl → Cl* + HF. H goes to a terminal F of the same Zr atom. Another pose relaxed to a reacted state, so there may be an easier way. In r²SCAN+rVV10 this path's own products lie 0.3 eV above the saddle. Its own record lists a doubt.", "r²SCAN+rVV10": 0.57, "HSE06-D3(BJ)": 0.6, "rev-vdW-DF2": 0.52, "RPBE": 0.34, "ωB97M-V": 0.68}, {"member": "HCOO", "note": "F* + HCOOH → HCOO* + HF. H goes to a terminal F of the same Zr atom. In r²SCAN+rVV10 this path's own products lie 0.5 eV above the saddle. Its own record lists a doubt.", "r²SCAN+rVV10": 1.16, "HSE06-D3(BJ)": 1.28, "rev-vdW-DF2": 1.17, "RPBE": 1.28, "ωB97M-V": 1.24}, {"member": "I", "note": "F* + HI → I* + HF. H goes to a terminal F of the same Zr atom. In r²SCAN+rVV10 this path's own products lie 0.3 eV above the saddle. In r²SCAN+rVV10 another proposed path, which wasn't followed, has a saddle 0.2 eV lower. Its own record lists a doubt.", "r²SCAN+rVV10": 0.68, "HSE06-D3(BJ)": 0.72, "rev-vdW-DF2": 0.62, "RPBE": 0.43, "ωB97M-V": 0.86}, {"member": "OCH₃", "note": "F* + CH₃OH → OCH₃* + HF. H goes to a terminal F of the same Zr atom. In r²SCAN+rVV10 this path's own products lie 0.3 eV above the saddle. Its path's highest saddle is another motion's."}, {"member": "acac", "note": "F* + Hacac → acac* + HF. acac is acetylacetonate. H goes to a terminal F of the same Zr atom. In r²SCAN+rVV10 this path's own products lie 0.3 eV above the saddle. Its own record lists a doubt.", "r²SCAN+rVV10": 0.65, "HSE06-D3(BJ)": 0.67, "rev-vdW-DF2": 0.61, "RPBE": 0.68, "ωB97M-V": 0.7}, {"member": "hfac", "note": "F* + Hhfac → hfac* + HF. hfac is hexafluoroacetylacetonate. H goes to a terminal F of the same Zr atom. In r²SCAN+rVV10 this path's own products lie 0.2 eV above the saddle.", "r²SCAN+rVV10": 0.6, "HSE06-D3(BJ)": 0.63, "rev-vdW-DF2": 0.57, "RPBE": 0.62, "ωB97M-V": 0.62}], "agreement": {"margin": 0.03, "all methods but RPBE": {"on_each_member's_sign": {"agree": 7, "disagree": 0}, "on_each_pair's_order": {"agree": 14, "disagree": 3, "too_close_to_tell": 4}}, "all methods": {"on_each_member's_sign": {"agree": 7, "disagree": 0}, "on_each_pair's_order": {"agree": 13, "disagree": 5, "too_close_to_tell": 3}}, "HSE06-D3(BJ) against r²SCAN+rVV10": {"on_each_member's_sign": {"agree": 7, "disagree": 0}, "on_each_pair's_order": {"agree": 16, "disagree": 0, "too_close_to_tell": 5}, "mean_difference": 0.0657, "mean_absolute_difference_as_percent_of_the_mean_size": 8.6, "mean_absolute_difference_in_changes_between_members_as_percent_of_their_mean_size": 24.2}, "rev-vdW-DF2 against r²SCAN+rVV10": {"on_each_member's_sign": {"agree": 7, "disagree": 0}, "on_each_pair's_order": {"agree": 16, "disagree": 1, "too_close_to_tell": 4}, "mean_difference": -0.0143, "mean_absolute_difference_as_percent_of_the_mean_size": 6.7, "mean_absolute_difference_in_changes_between_members_as_percent_of_their_mean_size": 23.5}, "ωB97M-V against r²SCAN+rVV10": {"on_each_member's_sign": {"agree": 7, "disagree": 0}, "on_each_pair's_order": {"agree": 15, "disagree": 0, "too_close_to_tell": 6}, "mean_difference": 0.08, "mean_absolute_difference_as_percent_of_the_mean_size": 10.5, "mean_absolute_difference_in_changes_between_members_as_percent_of_their_mean_size": 26.0}, "RPBE against r²SCAN+rVV10": {"on_each_member's_sign": {"agree": 7, "disagree": 0}, "on_each_pair's_order": {"agree": 15, "disagree": 2, "too_close_to_tell": 4}, "mean_difference": -0.00571, "mean_absolute_difference_as_percent_of_the_mean_size": 27.3, "mean_absolute_difference_in_changes_between_members_as_percent_of_their_mean_size": 118.7}}}, {"quantity": "the largest rise on the whole way from the reactants to the products, any desorption included, in eV", "methods_and_checks": ["A model of a step in thermal atomic layer etching. Materials and reagents are varied systematically, so this pair needn't be a known or workable etch. A star marks what is bound to the surface. Each gas is the one written molecule, though some would condense or form dimers, as those of Al and Ga do strongly. Plane-wave PAW DFT on slabs in the DFT code, with no zero-point terms. A learned potential proposed the structures, r²SCAN+rVV10 converged them, and any other method is a single point on those. This sort missed our check against the temperatures at which chlorosilanes begin to exchange Cl for F on fluoride powders, which tests only an order. Over 14 cases, the path's highest point over the free reagent in r²SCAN+rVV10 put 16 of 22 like pairs (73%) in the measured order, where the mark was 75% and chance gives 50%. No other reagent or sort of surface was tested. Si(CH₃)₄, which doesn't react, lay above SiCl₄ on 5 of the 5 fluorides that have both values, where the mark was 5 of 6. No single step's measured barrier was found. RPBE has no dispersion term, so can put a state that dispersion binds, as it does a large adsorbed molecule, far too high. The methods' agreement is therefore also counted without it. A search with twice the effort and another seed led DFT to a highest saddle or a product over 0.1 eV lower in 8 of 28 repeated cases (by up to 1.19 eV), and to another sort of outcome in 3. On bare oxides alone, it found a lower one in 4 of 7. "], "members": [{"member": "Br", "note": "F* + HBr → Br* + HF. H goes to a terminal F of the same Zr atom. Another pose relaxed to a reacted state, so there may be an easier way. In r²SCAN+rVV10 this path's own products lie 0.3 eV above the saddle. In r²SCAN+rVV10 it is the leaving molecule's desorption (with any later settling of the surface), after the exchange, from the most strongly bound state that a separate search found, into which no path was calculated. Along the path alone it's 0.88 eV. Its own record lists a doubt.", "r²SCAN+rVV10": 0.99, "HSE06-D3(BJ)": 0.81, "rev-vdW-DF2": 0.75, "RPBE": 0.57, "ωB97M-V": 0.87}, {"member": "CH₃COO", "note": "F* + CH₃COOH → CH₃COO* + HF. H goes to a terminal F that isn't bonded to that Zr atom. In r²SCAN+rVV10 this path's own products lie 0.8 eV above the saddle. Its path ends far above the lowest product."}, {"member": "Cl", "note": "F* + HCl → Cl* + HF. H goes to a terminal F of the same Zr atom. Another pose relaxed to a reacted state, so there may be an easier way. In r²SCAN+rVV10 this path's own products lie 0.3 eV above the saddle. Its own record lists a doubt.", "r²SCAN+rVV10": 0.92, "HSE06-D3(BJ)": 0.73, "rev-vdW-DF2": 0.76, "RPBE": 0.53, "ωB97M-V": 0.87}, {"member": "HCOO", "note": "F* + HCOOH → HCOO* + HF. H goes to a terminal F of the same Zr atom. In r²SCAN+rVV10 this path's own products lie 0.5 eV above the saddle. Its path ends far above the lowest product."}, {"member": "I", "note": "F* + HI → I* + HF. H goes to a terminal F of the same Zr atom. In r²SCAN+rVV10 this path's own products lie 0.3 eV above the saddle. In r²SCAN+rVV10 another proposed path, which wasn't followed, has a saddle 0.2 eV lower. Its own record lists a doubt.", "r²SCAN+rVV10": 0.98, "HSE06-D3(BJ)": 0.81, "rev-vdW-DF2": 0.84, "RPBE": 0.72, "ωB97M-V": 1.02}, {"member": "OCH₃", "note": "F* + CH₃OH → OCH₃* + HF. H goes to a terminal F of the same Zr atom. In r²SCAN+rVV10 this path's own products lie 0.3 eV above the saddle. Its own record lists a doubt.", "r²SCAN+rVV10": 1.51, "HSE06-D3(BJ)": 1.31, "rev-vdW-DF2": 1.24, "RPBE": 0.99, "ωB97M-V": 1.49}, {"member": "acac", "note": "F* + Hacac → acac* + HF. acac is acetylacetonate. H goes to a terminal F of the same Zr atom. In r²SCAN+rVV10 this path's own products lie 0.3 eV above the saddle. Its rise runs up to a product that has a lower form."}, {"member": "hfac", "note": "F* + Hhfac → hfac* + HF. hfac is hexafluoroacetylacetonate. H goes to a terminal F of the same Zr atom. In r²SCAN+rVV10 this path's own products lie 0.2 eV above the saddle. In r²SCAN+rVV10 it is the leaving molecule's desorption (with any later settling of the surface), after the exchange, from the most strongly bound state that a separate search found, into which no path was calculated. Along the path alone it's 0.81 eV.", "r²SCAN+rVV10": 0.91, "HSE06-D3(BJ)": 0.69, "rev-vdW-DF2": 0.7, "RPBE": 1.03, "ωB97M-V": 0.82}], "agreement": {"margin": 0.03, "all methods but RPBE": {"on_each_member's_sign": {"agree": 5, "disagree": 0}, "on_each_pair's_order": {"agree": 7, "disagree": 0, "too_close_to_tell": 3}}, "all methods": {"on_each_member's_sign": {"agree": 5, "disagree": 0}, "on_each_pair's_order": {"agree": 4, "disagree": 4, "too_close_to_tell": 2}}, "HSE06-D3(BJ) against r²SCAN+rVV10": {"on_each_member's_sign": {"agree": 5, "disagree": 0}, "on_each_pair's_order": {"agree": 8, "disagree": 0, "too_close_to_tell": 2}, "mean_difference": -0.192, "mean_absolute_difference_as_percent_of_the_mean_size": 18.1, "mean_absolute_difference_in_changes_between_members_as_percent_of_their_mean_size": 9.4}, "rev-vdW-DF2 against r²SCAN+rVV10": {"on_each_member's_sign": {"agree": 5, "disagree": 0}, "on_each_pair's_order": {"agree": 7, "disagree": 0, "too_close_to_tell": 3}, "mean_difference": -0.204, "mean_absolute_difference_as_percent_of_the_mean_size": 19.2, "mean_absolute_difference_in_changes_between_members_as_percent_of_their_mean_size": 26.8}, "ωB97M-V against r²SCAN+rVV10": {"on_each_member's_sign": {"agree": 5, "disagree": 0}, "on_each_pair's_order": {"agree": 7, "disagree": 0, "too_close_to_tell": 3}, "mean_difference": -0.048, "mean_absolute_difference_as_percent_of_the_mean_size": 6.0, "mean_absolute_difference_in_changes_between_members_as_percent_of_their_mean_size": 30.7}, "RPBE against r²SCAN+rVV10": {"on_each_member's_sign": {"agree": 5, "disagree": 0}, "on_each_pair's_order": {"agree": 5, "disagree": 3, "too_close_to_tell": 2}, "mean_difference": -0.294, "mean_absolute_difference_as_percent_of_the_mean_size": 32.2, "mean_absolute_difference_in_changes_between_members_as_percent_of_their_mean_size": 113.4}}}, {"quantity": "the saddle's energy from the gas, in eV", "methods_and_checks": ["A model of a step in thermal atomic layer etching. Materials and reagents are varied systematically, so this pair needn't be a known or workable etch. A star marks what is bound to the surface. Each gas is the one written molecule, though some would condense or form dimers, as those of Al and Ga do strongly. Plane-wave PAW DFT on slabs in the DFT code, with no zero-point terms. A learned potential proposed the structures, r²SCAN+rVV10 converged them, and any other method is a single point on those. This sort missed our check against the temperatures at which chlorosilanes begin to exchange Cl for F on fluoride powders, which tests only an order. Over 14 cases, the path's highest point over the free reagent in r²SCAN+rVV10 put 16 of 22 like pairs (73%) in the measured order, where the mark was 75% and chance gives 50%. No other reagent or sort of surface was tested. Si(CH₃)₄, which doesn't react, lay above SiCl₄ on 5 of the 5 fluorides that have both values, where the mark was 5 of 6. No single step's measured barrier was found. RPBE has no dispersion term, so can put a state that dispersion binds, as it does a large adsorbed molecule, far too high. The methods' agreement is therefore also counted without it. A search with twice the effort and another seed led DFT to a highest saddle or a product over 0.1 eV lower in 8 of 28 repeated cases (by up to 1.19 eV), and to another sort of outcome in 3. On bare oxides alone, it found a lower one in 4 of 7. "], "members": [{"member": "Br", "note": "F* + HBr → Br* + HF. H goes to a terminal F of the same Zr atom. Another pose relaxed to a reacted state, so there may be an easier way. In r²SCAN+rVV10 this path's own products lie 0.3 eV above the saddle. Its own record lists a doubt.", "r²SCAN+rVV10": -0.06, "HSE06-D3(BJ)": 0.04, "rev-vdW-DF2": 0.07, "RPBE": 0.57, "ωB97M-V": 0.12}, {"member": "CH₃COO", "note": "F* + CH₃COOH → CH₃COO* + HF. H goes to a terminal F that isn't bonded to that Zr atom. In r²SCAN+rVV10 this path's own products lie 0.8 eV above the saddle. Its own record lists a doubt.", "r²SCAN+rVV10": -0.66, "HSE06-D3(BJ)": -0.33, "rev-vdW-DF2": -0.26, "RPBE": 1.11, "ωB97M-V": -0.65}, {"member": "Cl", "note": "F* + HCl → Cl* + HF. H goes to a terminal F of the same Zr atom. Another pose relaxed to a reacted state, so there may be an easier way. In r²SCAN+rVV10 this path's own products lie 0.3 eV above the saddle. Its own record lists a doubt.", "r²SCAN+rVV10": -0.09, "HSE06-D3(BJ)": 0.04, "rev-vdW-DF2": 0.04, "RPBE": 0.53, "ωB97M-V": 0.08}, {"member": "HCOO", "note": "F* + HCOOH → HCOO* + HF. H goes to a terminal F of the same Zr atom. In r²SCAN+rVV10 this path's own products lie 0.5 eV above the saddle. Its own record lists a doubt.", "r²SCAN+rVV10": -0.42, "HSE06-D3(BJ)": -0.16, "rev-vdW-DF2": -0.16, "RPBE": 0.74, "ωB97M-V": -0.34}, {"member": "I", "note": "F* + HI → I* + HF. H goes to a terminal F of the same Zr atom. In r²SCAN+rVV10 this path's own products lie 0.3 eV above the saddle. In r²SCAN+rVV10 another proposed path, which wasn't followed, has a saddle 0.2 eV lower. Its own record lists a doubt.", "r²SCAN+rVV10": 0.06, "HSE06-D3(BJ)": 0.14, "rev-vdW-DF2": 0.19, "RPBE": 0.72, "ωB97M-V": 0.26}, {"member": "OCH₃", "note": "F* + CH₃OH → OCH₃* + HF. H goes to a terminal F of the same Zr atom. In r²SCAN+rVV10 this path's own products lie 0.3 eV above the saddle. Its path's highest saddle is another motion's."}, {"member": "acac", "note": "F* + Hacac → acac* + HF. acac is acetylacetonate. H goes to a terminal F of the same Zr atom. In r²SCAN+rVV10 this path's own products lie 0.3 eV above the saddle. Its own record lists a doubt.", "r²SCAN+rVV10": -1.29, "HSE06-D3(BJ)": -1.07, "rev-vdW-DF2": -0.95, "RPBE": 0.43, "ωB97M-V": -1.29}, {"member": "hfac", "note": "F* + Hhfac → hfac* + HF. hfac is hexafluoroacetylacetonate. H goes to a terminal F of the same Zr atom. In r²SCAN+rVV10 this path's own products lie 0.2 eV above the saddle.", "r²SCAN+rVV10": -0.84, "HSE06-D3(BJ)": -0.51, "rev-vdW-DF2": -0.44, "RPBE": 1.03, "ωB97M-V": -0.8}], "agreement": {"margin": 0.03, "all methods but RPBE": {"on_each_member's_sign": {"agree": 5, "disagree": 2}, "on_each_pair's_order": {"agree": 20, "disagree": 0, "too_close_to_tell": 1}}, "all methods": {"on_each_member's_sign": {"agree": 1, "disagree": 6}, "on_each_pair's_order": {"agree": 9, "disagree": 10, "too_close_to_tell": 2}}, "HSE06-D3(BJ) against r²SCAN+rVV10": {"on_each_member's_sign": {"agree": 5, "disagree": 2}, "on_each_pair's_order": {"agree": 20, "disagree": 0, "too_close_to_tell": 1}, "mean_difference": 0.207, "mean_absolute_difference_as_percent_of_the_mean_size": 42.4, "mean_absolute_difference_in_changes_between_members_as_percent_of_their_mean_size": 21.7}, "rev-vdW-DF2 against r²SCAN+rVV10": {"on_each_member's_sign": {"agree": 5, "disagree": 2}, "on_each_pair's_order": {"agree": 20, "disagree": 0, "too_close_to_tell": 1}, "mean_difference": 0.256, "mean_absolute_difference_as_percent_of_the_mean_size": 52.3, "mean_absolute_difference_in_changes_between_members_as_percent_of_their_mean_size": 25.2}, "ωB97M-V against r²SCAN+rVV10": {"on_each_member's_sign": {"agree": 5, "disagree": 2}, "on_each_pair's_order": {"agree": 20, "disagree": 0, "too_close_to_tell": 1}, "mean_difference": 0.0971, "mean_absolute_difference_as_percent_of_the_mean_size": 19.9, "mean_absolute_difference_in_changes_between_members_as_percent_of_their_mean_size": 17.3}, "RPBE against r²SCAN+rVV10": {"on_each_member's_sign": {"agree": 1, "disagree": 6}, "on_each_pair's_order": {"agree": 9, "disagree": 10, "too_close_to_tell": 2}, "mean_difference": 1.2, "mean_absolute_difference_as_percent_of_the_mean_size": 246.5, "mean_absolute_difference_in_changes_between_members_as_percent_of_their_mean_size": 114.7}}}, {"quantity": "the adsorption energy, in eV", "methods_and_checks": ["A model of a step in thermal atomic layer etching. Materials and reagents are varied systematically, so this pair needn't be a known or workable etch. A star marks what is bound to the surface. Each gas is the one written molecule, though some would condense or form dimers, as those of Al and Ga do strongly. Plane-wave PAW DFT on slabs in the DFT code, with no zero-point terms. A learned potential proposed the structures, r²SCAN+rVV10 converged them, and any other method is a single point on those. This sort missed our check against the temperatures at which chlorosilanes begin to exchange Cl for F on fluoride powders, which tests only an order. Over 14 cases, the path's highest point over the free reagent in r²SCAN+rVV10 put 16 of 22 like pairs (73%) in the measured order, where the mark was 75% and chance gives 50%. No other reagent or sort of surface was tested. Si(CH₃)₄, which doesn't react, lay above SiCl₄ on 5 of the 5 fluorides that have both values, where the mark was 5 of 6. No single step's measured barrier was found. RPBE has no dispersion term, so can put a state that dispersion binds, as it does a large adsorbed molecule, far too high. The methods' agreement is therefore also counted without it. A search with twice the effort and another seed led DFT to a highest saddle or a product over 0.1 eV lower in 8 of 28 repeated cases (by up to 1.19 eV), and to another sort of outcome in 3. On bare oxides alone, it found a lower one in 4 of 7. "], "members": [{"member": "Br", "note": "F* + HBr → Br* + HF. Its own record lists a doubt.", "r²SCAN+rVV10": -0.64, "HSE06-D3(BJ)": -0.56, "rev-vdW-DF2": -0.46, "RPBE": 0.25, "ωB97M-V": -0.58}, {"member": "CH₃COO", "note": "F* + CH₃COOH → CH₃COO* + HF. Its own record lists a doubt.", "r²SCAN+rVV10": -1.76, "HSE06-D3(BJ)": -1.62, "rev-vdW-DF2": -1.48, "RPBE": -0.53, "ωB97M-V": -1.75}, {"member": "Cl", "note": "F* + HCl → Cl* + HF. Its own record lists a doubt.", "r²SCAN+rVV10": -0.66, "HSE06-D3(BJ)": -0.56, "rev-vdW-DF2": -0.48, "RPBE": 0.2, "ωB97M-V": -0.6}, {"member": "HCOO", "note": "F* + HCOOH → HCOO* + HF. Its own record lists a doubt.", "r²SCAN+rVV10": -1.58, "HSE06-D3(BJ)": -1.44, "rev-vdW-DF2": -1.32, "RPBE": -0.53, "ωB97M-V": -1.58}, {"member": "I", "note": "F* + HI → I* + HF. Its own record lists a doubt.", "r²SCAN+rVV10": -0.61, "HSE06-D3(BJ)": -0.59, "rev-vdW-DF2": -0.43, "RPBE": 0.29, "ωB97M-V": -0.6}, {"member": "OCH₃", "note": "F* + CH₃OH → OCH₃* + HF. Its own record lists a doubt.", "r²SCAN+rVV10": -1.55, "HSE06-D3(BJ)": -1.42, "rev-vdW-DF2": -1.31, "RPBE": -0.52, "ωB97M-V": -1.55}, {"member": "acac", "note": "F* + Hacac → acac* + HF. acac is acetylacetonate. Its own record lists a doubt.", "r²SCAN+rVV10": -1.93, "HSE06-D3(BJ)": -1.74, "rev-vdW-DF2": -1.56, "RPBE": -0.25, "ωB97M-V": -1.98}, {"member": "hfac", "note": "F* + Hhfac → hfac* + HF. hfac is hexafluoroacetylacetonate.", "r²SCAN+rVV10": -1.44, "HSE06-D3(BJ)": -1.14, "rev-vdW-DF2": -1.01, "RPBE": 0.41, "ωB97M-V": -1.42}], "agreement": {"margin": 0.03, "all methods but RPBE": {"on_each_member's_sign": {"agree": 8, "disagree": 0}, "on_each_pair's_order": {"agree": 24, "disagree": 0, "too_close_to_tell": 4}}, "all methods": {"on_each_member's_sign": {"agree": 4, "disagree": 4}, "on_each_pair's_order": {"agree": 16, "disagree": 6, "too_close_to_tell": 6}}, "HSE06-D3(BJ) against r²SCAN+rVV10": {"on_each_member's_sign": {"agree": 8, "disagree": 0}, "on_each_pair's_order": {"agree": 24, "disagree": 0, "too_close_to_tell": 4}, "mean_difference": 0.138, "mean_absolute_difference_as_percent_of_the_mean_size": 10.8, "mean_absolute_difference_in_changes_between_members_as_percent_of_their_mean_size": 14.9}, "rev-vdW-DF2 against r²SCAN+rVV10": {"on_each_member's_sign": {"agree": 8, "disagree": 0}, "on_each_pair's_order": {"agree": 25, "disagree": 0, "too_close_to_tell": 3}, "mean_difference": 0.265, "mean_absolute_difference_as_percent_of_the_mean_size": 20.8, "mean_absolute_difference_in_changes_between_members_as_percent_of_their_mean_size": 17.1}, "ωB97M-V against r²SCAN+rVV10": {"on_each_member's_sign": {"agree": 8, "disagree": 0}, "on_each_pair's_order": {"agree": 24, "disagree": 0, "too_close_to_tell": 4}, "mean_difference": 0.0138, "mean_absolute_difference_as_percent_of_the_mean_size": 2.1, "mean_absolute_difference_in_changes_between_members_as_percent_of_their_mean_size": 6.4}, "RPBE against r²SCAN+rVV10": {"on_each_member's_sign": {"agree": 4, "disagree": 4}, "on_each_pair's_order": {"agree": 17, "disagree": 6, "too_close_to_tell": 5}, "mean_difference": 1.19, "mean_absolute_difference_as_percent_of_the_mean_size": 93.3, "mean_absolute_difference_in_changes_between_members_as_percent_of_their_mean_size": 67.1}}}, {"quantity": "the reaction energy, in eV", "methods_and_checks": ["A model of a step in thermal atomic layer etching. Materials and reagents are varied systematically, so this pair needn't be a known or workable etch. A star marks what is bound to the surface. Each gas is the one written molecule, though some would condense or form dimers, as those of Al and Ga do strongly. Plane-wave PAW DFT on slabs in the DFT code, with no zero-point terms. A learned potential proposed the structures, r²SCAN+rVV10 converged them, and any other method is a single point on those. This sort missed our check against the temperatures at which chlorosilanes begin to exchange Cl for F on fluoride powders, which tests only an order. Over 14 cases, the path's highest point over the free reagent in r²SCAN+rVV10 put 16 of 22 like pairs (73%) in the measured order, where the mark was 75% and chance gives 50%. No other reagent or sort of surface was tested. Si(CH₃)₄, which doesn't react, lay above SiCl₄ on 5 of the 5 fluorides that have both values, where the mark was 5 of 6. No single step's measured barrier was found. RPBE has no dispersion term, so can put a state that dispersion binds, as it does a large adsorbed molecule, far too high. The methods' agreement is therefore also counted without it. A search with twice the effort and another seed led DFT to a highest saddle or a product over 0.1 eV lower in 8 of 28 repeated cases (by up to 1.19 eV), and to another sort of outcome in 3. On bare oxides alone, it found a lower one in 4 of 7. "], "members": [{"member": "Br", "note": "F* + HBr → Br* + HF. Its own record lists a doubt.", "r²SCAN+rVV10": 0.24, "HSE06-D3(BJ)": 0.14, "rev-vdW-DF2": 0.28, "RPBE": 0.42, "ωB97M-V": 0.27}, {"member": "CH₃COO", "note": "F* + CH₃COOH → CH₃COO* + HF. The surface after is in the lowest form that was found with the ligand on that atom, and not the path's own. Its own record lists a doubt.", "r²SCAN+rVV10": -0.7, "rev-vdW-DF2": -0.52, "RPBE": 0.21, "HSE06-D3(BJ)": -0.69, "ωB97M-V": -0.74}, {"member": "Cl", "note": "F* + HCl → Cl* + HF. Its own record lists a doubt.", "r²SCAN+rVV10": 0.25, "HSE06-D3(BJ)": 0.18, "rev-vdW-DF2": 0.27, "RPBE": 0.39, "ωB97M-V": 0.27}, {"member": "HCOO", "note": "F* + HCOOH → HCOO* + HF. The surface after is in the lowest form that was found with the ligand on that atom, and not the path's own. Its own record lists a doubt.", "r²SCAN+rVV10": -0.51, "rev-vdW-DF2": -0.33, "RPBE": 0.3, "HSE06-D3(BJ)": -0.47, "ωB97M-V": -0.54}, {"member": "I", "note": "F* + HI → I* + HF. Its own record lists a doubt.", "r²SCAN+rVV10": 0.37, "HSE06-D3(BJ)": 0.22, "rev-vdW-DF2": 0.41, "RPBE": 0.6, "ωB97M-V": 0.42}, {"member": "OCH₃", "note": "F* + CH₃OH → OCH₃* + HF. Its own record lists a doubt.", "r²SCAN+rVV10": -0.05, "HSE06-D3(BJ)": -0.11, "rev-vdW-DF2": -0.07, "RPBE": 0.14, "ωB97M-V": -0.06}, {"member": "acac", "note": "F* + Hacac → acac* + HF. acac is acetylacetonate. The surface after is in the lowest form that was found with the ligand on that atom, and not the path's own. Its own record lists a doubt.", "r²SCAN+rVV10": -1.09, "rev-vdW-DF2": -0.87, "RPBE": 0.03, "HSE06-D3(BJ)": -1.1, "ωB97M-V": -1.19}, {"member": "hfac", "note": "F* + Hhfac → hfac* + HF. hfac is hexafluoroacetylacetonate. The surface after is in the lowest form that was found with the ligand on that atom, and not the path's own.", "r²SCAN+rVV10": -0.7, "rev-vdW-DF2": -0.4, "RPBE": 0.62, "HSE06-D3(BJ)": -0.58, "ωB97M-V": -0.74}], "agreement": {"margin": 0.03, "all methods but RPBE": {"on_each_member's_sign": {"agree": 8, "disagree": 0}, "on_each_pair's_order": {"agree": 26, "disagree": 0, "too_close_to_tell": 2}}, "all methods": {"on_each_member's_sign": {"agree": 3, "disagree": 4, "too_close_to_tell": 1}, "on_each_pair's_order": {"agree": 19, "disagree": 6, "too_close_to_tell": 3}}, "HSE06-D3(BJ) against r²SCAN+rVV10": {"on_each_member's_sign": {"agree": 8, "disagree": 0}, "on_each_pair's_order": {"agree": 26, "disagree": 0, "too_close_to_tell": 2}, "mean_difference": -0.0275, "mean_absolute_difference_as_percent_of_the_mean_size": 14.3, "mean_absolute_difference_in_changes_between_members_as_percent_of_their_mean_size": 15.8}, "rev-vdW-DF2 against r²SCAN+rVV10": {"on_each_member's_sign": {"agree": 8, "disagree": 0}, "on_each_pair's_order": {"agree": 26, "disagree": 0, "too_close_to_tell": 2}, "mean_difference": 0.12, "mean_absolute_difference_as_percent_of_the_mean_size": 25.6, "mean_absolute_difference_in_changes_between_members_as_percent_of_their_mean_size": 20.8}, "ωB97M-V against r²SCAN+rVV10": {"on_each_member's_sign": {"agree": 8, "disagree": 0}, "on_each_pair's_order": {"agree": 26, "disagree": 0, "too_close_to_tell": 2}, "mean_difference": -0.015, "mean_absolute_difference_as_percent_of_the_mean_size": 8.2, "mean_absolute_difference_in_changes_between_members_as_percent_of_their_mean_size": 8.8}, "RPBE against r²SCAN+rVV10": {"on_each_member's_sign": {"agree": 3, "disagree": 4, "too_close_to_tell": 1}, "on_each_pair's_order": {"agree": 19, "disagree": 6, "too_close_to_tell": 3}, "mean_difference": 0.613, "mean_absolute_difference_as_percent_of_the_mean_size": 125.3, "mean_absolute_difference_in_changes_between_members_as_percent_of_their_mean_size": 86.0}}}]}